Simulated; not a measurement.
{"formula": "LaCuSnS3", "space_group": "Pnma", "property": "electric field gradients and quadrupole couplings", "method": {"name": "r²SCAN", "program": "dft", "known_error": "In our tests on 74 crystals, 83 quadrupole couplings of various elements lay typically 10% from the measured ones, and within 25% four times in five, though small ones can be far off."}, "notes": ["The gradients are for atoms at rest. Vzz is the tensor's principal value of largest size. A coupling is the size of eQVzz/h, for the isotope's tabulated quadrupole moment Q (Stone, IAEA, INDC(NDS)-0833, 2021). A site's number counts its element's sites in the structure's order.", "Spin–orbit coupling is left out, which can move the gradients at and beside Sn. In our tests it moved some heavy elements' by next to nothing, and Bi's in Bi₂Se₃ by over half.", "The remaining notes are on the crystal's structure and ground state.", "r²SCAN puts Cu's and Ag's filled d levels too high, so such a compound's gap is typically 0.6 to 1.1 eV too narrow, and can close."], "caution": "Some of these results are doubtful; see the notes after them.", "values": {"sites": {"La": {"Vzz_1e21_V_per_m2": -3.23, "asymmetry": 0.67, "isotope": "139La", "quadrupole_coupling_size_MHz": 16.1, "highest_NQR_line_MHz": 3.29}, "Cu": {"Vzz_1e21_V_per_m2": 2.37, "asymmetry": 0.46, "Vzz_axis": "at 77° to its shortest bond (to S)", "isotope": "63Cu", "quadrupole_coupling_size_MHz": 12.6, "highest_NQR_line_MHz": 6.54}, "Sn": {"Vzz_1e21_V_per_m2": -5.29, "asymmetry": 0.05}, "S1": {"Vzz_1e21_V_per_m2": 2.97, "asymmetry": 0.4, "isotope": "33S", "quadrupole_coupling_size_MHz": 4.98, "highest_NQR_line_MHz": 2.56}, "S2": {"Vzz_1e21_V_per_m2": 7.92, "asymmetry": 0.9, "isotope": "33S", "quadrupole_coupling_size_MHz": 13.3, "highest_NQR_line_MHz": 7.49}, "S3": {"Vzz_1e21_V_per_m2": 5.21, "asymmetry": 0.25, "isotope": "33S", "quadrupole_coupling_size_MHz": 8.74, "highest_NQR_line_MHz": 4.42}}}, "structure": {"cell": {"a": 11.196, "b": 4.152, "c": 11.456}, "sites": [["La", "4c", 0.0132, 0.25, 0.177], ["Cu", "4c", 0.25, 0.25, 0.7947], ["Sn", "4c", 0.1625, 0.25, 0.5262], ["S", "4c", 0.1101, 0.25, 0.9392], ["S", "4c", 0.2785, 0.25, 0.1958], ["S", "4c", 0.447, 0.25, 0.8655]], "relaxed_in": "r²SCAN", "starting_structure": "a calculated one from the Open Quantum Materials Database"}, "ground_state": {"method": "r²SCAN", "program": "dft", "energy_above_hull_meV_per_atom": 59, "magnetic_order": "none"}, "notes_on_the_results": {"notes": ["By Löwdin's projections, Cu's d orbitals hold 9.77 electrons, and dxy + dx²−y² − (dxz + dyz)/2 − dz² is −0.01, with z along the axis of Vzz. These counts move charge from anions to cations, so they compare only between sites with like neighbours, and to about 0.03 electron. A positive imbalance makes Vzz more positive, but uneven p orbitals, which aren't counted, often outweigh it.", "Where the asymmetry is near 1, Vzz's sign and axis say little."]}, "run_times": {"this_property": ["r²SCAN single point with electric field gradients (24 atoms, 84 k-points): 14 s on 16 vCPUs (AMD EPYC).", "r²SCAN single point (24 atoms, 84 k-points): 26 s on 16 vCPUs (AMD EPYC).", "Together these used 11 vCPU-minutes."]}}